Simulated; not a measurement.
{"guest": "Ga", "face": "RuAl(100)", "about": "Ga in place of Al, from the face inwards. That bears on whether it gathers at the face of a growing film of RuAl, or is buried in it. The face was cut from the crystal with a = 2.99 Å, with Al outermost.", "method": "Plane-wave PAW DFT in VASP 6.6.1, with its usual datasets at 450 eV. rev-vdW-DF2 made the structures, from the proposals of the learned potential PET-MAD. RPBE, BEEF-vdW and r²SCAN+rVV10 are single points on those, with all lengths scaled to each one's own lattice. The face is an ideal one, in a small cell with no other defect, and energies are electronic unless they say otherwise. The slab is Al40Ru32, 11.8 Å thick with its lowest 24 atoms held, in a cell of 0.72 nm² by 25.5 Å. Its k-mesh is 3×3 for structures and 4×4 shifted for energies, which are extrapolated from a Gaussian smearing of 0.2 eV, and have a dipole correction. The slab's runs have no spin, and each state was tested for a magnet from one start in rev-vdW-DF2. Against rev-vdW-DF2's, lengths are +1.0% in RPBE, +0.6% in BEEF-vdW, -0.4% in r²SCAN+rVV10. The guest is counted from GaH3 less 3/2 H2, in the gas, and the atom that it replaces from solid Al, which needn't be in equilibrium with this compound.", "search": "One Al atom was replaced in each of 3 of its planes. At each site, PET-MAD relaxed 32 starts up to 1.5 Å off the site, and DFT the lowest one or two that stayed within 2.4 Å of it and left the other atoms on theirs. Any structure in which whole planes of the film had slid was set aside, even if lower, since these values are for the unfaulted film. The guest may be lower between the atoms, on top of the face, or where a neighbour has filled the site, none of which is sought here, and nor is any barrier.", "known_errors": ["Our check against measurements, mostly quoted ones, had only lone atoms in pure metals, with no halogen and only two on a lattice site. It added the interstitials' zero-point energies. For the deepest H's energy against the enthalpy of solution in the bulk, in 14 cases (H), rev-vdW-DF2 was off by a mean 0.11 eV (24% of their mean size), and by 21% in the changes between them, which met our mark. The first figure is 42% in RPBE, 52% in BEEF-vdW and 23% in r²SCAN+rVV10. For the face's state against the deepest, beside the enthalpy of segregation, in 15 cases (C, S, Si and H), rev-vdW-DF2 was off by a mean 0.29 eV (23% of their mean size), and by 56% in the changes between them, which missed our mark. The first figure is 25% in RPBE, 25% in BEEF-vdW and 30% in r²SCAN+rVV10. Those on a lattice site were off by 0.70 eV (50%) and 0.75 eV (79%), against measurements that we had marked beforehand as weak.", "In random samples, the differences between a case's states and tops moved by a mean 0.01 eV (1% of their mean size) and at most 0.10 eV, in 174 cases, with two more k-points each way in rev-vdW-DF2. Lone atoms' formation energies then moved by a mean 0.01 eV (1% of their mean size) and at most 0.14 eV, in 171 cases. The Bader charges' grid wasn't tested.", "Our DFT code, a second code with its own datasets, differed on the energies between states and tops by a mean 0.02 eV (1% of their mean size) and at most 0.14 eV, in 122 cases, and in r²SCAN+rVV10 by a mean 0.02 eV (1% of their mean size) and at most 0.15 eV, in 122 cases. It didn't repeat the formation energies.", "On lattice sites, a larger slab moved those differences in rev-vdW-DF2 by a mean 0.11 eV (13% of their mean size) and at most 0.53 eV, in 18 cases, and the formation energies by a mean 0.09 eV (5% of their mean size) and at most 0.59 eV, in 20 cases.", "Between the atoms, a larger slab moved those differences in rev-vdW-DF2 by a mean 0.08 eV (4% of their mean size) and at most 0.37 eV, in 9 cases, and the formation energies by a mean 0.05 eV (4% of their mean size) and at most 0.20 eV, in 9 cases.", "With three times the starts, on the same potential, 1 of 119 states and 1 of 15 tops were new or over 0.05 eV lower."], "sites": [{"site_under_the_outermost_atoms_Å": 0.0, "the_guest_lies": "in the site", "formation_energy_eV": {"rev-vdW-DF2": -1.12, "RPBE": -0.81, "BEEF-vdW": -1.03, "r²SCAN+rVV10": -1.15, "range": "0.34 eV, 33% of their mean size", "signs": "agree"}, "energy_over_that_at_5.8_Å_eV": {"rev-vdW-DF2": -0.36, "RPBE": -0.42, "BEEF-vdW": -0.44, "r²SCAN+rVV10": -0.32, "range": "0.12 eV, 31% of their mean size", "signs": "agree"}, "in_rev-vdW-DF2": {"move_off_the_site_Å": 0.08, "height_over_the_clean_face's_outermost_atoms_Å": 0.08, "nearest_neighbours_Å": {"Ru": [2.5, 2.5, 2.5, 2.5], "Al": [2.91, 3.0, 3.0, 3.0, 3.0]}, "bader_charge_e": 0.2, "largest_move_of_a_film_atom_Å": 0.01, "it_and_its_neighbours_Å": "Ga 0.00 0.00 0.08; Ru 2.11 0.00 -1.25; Ru 0.00 -2.11 -1.25; Ru 0.00 2.11 -1.25; Ru -2.11 0.00 -1.25; Al 0.00 0.00 -2.82; Al -2.12 2.12 0.00; Al -2.12 -2.12 0.00; Al 2.12 2.12 0.00; Al 2.12 -2.12 0.00"}}, {"site_under_the_outermost_atoms_Å": 2.8, "the_guest_lies": "in the site", "formation_energy_eV": {"rev-vdW-DF2": -0.77, "RPBE": -0.4, "BEEF-vdW": -0.59, "r²SCAN+rVV10": -0.83, "range": "0.43 eV, 66% of their mean size", "signs": "agree"}, "energy_over_that_at_5.8_Å_eV": {"rev-vdW-DF2": 0.0, "RPBE": 0.0, "BEEF-vdW": 0.0, "r²SCAN+rVV10": -0.01, "range": "0.01 eV, of values near zero", "signs": "too near zero to tell"}, "in_rev-vdW-DF2": {"move_off_the_site_Å": 0.01, "height_over_the_clean_face's_outermost_atoms_Å": -2.8, "nearest_neighbours_Å": {"Ru": [2.58, 2.58, 2.58, 2.58, 2.62, 2.62, 2.62, 2.62], "Al": [2.83, 3.0, 3.01, 3.01, 3.01, 3.01]}, "bader_charge_e": 0.4, "largest_move_of_a_film_atom_Å": 0.02, "it_and_its_neighbours_Å": "Ga 0.00 0.00 -2.80; Ru 2.11 0.00 -4.29; Ru -2.11 0.00 -4.29; Ru 0.00 2.11 -4.29; Ru 0.00 -2.11 -4.29; Ru -2.11 0.00 -1.25; Ru 0.00 2.11 -1.25; Ru 2.11 0.00 -1.25; Ru 0.00 -2.11 -1.25; Al 0.00 0.00 0.02; Al 0.00 0.00 -5.81; Al 2.13 -2.13 -2.81; Al -2.13 2.13 -2.81; Al 2.13 2.13 -2.81; Al -2.13 -2.13 -2.81"}}, {"site_under_the_outermost_atoms_Å": 5.8, "the_guest_lies": "in the site", "formation_energy_eV": {"rev-vdW-DF2": -0.76, "RPBE": -0.39, "BEEF-vdW": -0.59, "r²SCAN+rVV10": -0.82, "range": "0.43 eV, 67% of their mean size", "signs": "agree"}, "in_rev-vdW-DF2": {"move_off_the_site_Å": 0.0, "height_over_the_clean_face's_outermost_atoms_Å": -5.79, "nearest_neighbours_Å": {"Ru": [2.58, 2.58, 2.59, 2.59, 2.59, 2.59, 2.59, 2.59], "Al": [2.99, 2.99, 3.01, 3.01, 3.01, 3.01]}, "bader_charge_e": 0.42, "largest_move_of_a_film_atom_Å": 0.02, "it_and_its_neighbours_Å": "Ga 0.00 0.00 -5.79; Ru -2.11 0.00 -7.28; Ru 0.00 2.11 -7.28; Ru 0.00 -2.11 -4.30; Ru 2.11 0.00 -4.30; Ru 0.00 -2.12 -7.28; Ru 2.12 0.00 -7.28; Ru 0.00 2.11 -4.30; Ru -2.11 0.00 -4.30; Al 0.00 0.00 -8.78; Al 0.00 0.00 -2.80; Al -2.13 2.13 -5.79; Al -2.13 -2.13 -5.79; Al 2.13 2.13 -5.79; Al 2.13 -2.13 -5.79"}}], "run_times": ["rev-vdW-DF2 single points on a crystal at several volumes in VASP, 2 runs (1 to 2 atoms): 364 to 379 s each on 16 vCPUs (AMD EPYC).", "RPBE single points on a crystal at several volumes in VASP, 2 runs (1 to 2 atoms): 19 to 29 s each on 16 vCPUs (AMD EPYC).", "BEEF-vdW single points on a crystal at several volumes in VASP, 2 runs (1 to 2 atoms): 347 to 378 s each on 16 vCPUs (AMD EPYC).", "r²SCAN+rVV10 single points on a crystal at several volumes in VASP, 2 runs (1 to 2 atoms): 96 to 100 s each on 16 vCPUs (AMD EPYC).", "a search with the learned potential PET-MAD, 4 runs (72 atoms): 30 to 95 s each on 16 vCPUs (AMD EPYC, Intel Xeon).", "rev-vdW-DF2 relaxation of a slab in VASP, with the learned potential PET-MAD choosing the steps, 5 runs (72 atoms): 771 to 1,344 s each on 16 vCPUs (AMD EPYC, Intel Xeon).", "rev-vdW-DF2 single point on a slab in VASP, with Bader's charges by critic2, 4 runs (72 atoms): 571 to 734 s each on 16 vCPUs (AMD EPYC, Intel Xeon).", "RPBE, BEEF-vdW and r²SCAN+rVV10 single points on a slab in VASP, 4 runs (72 atoms): 3,590 to 6,398 s each on 16 vCPUs (AMD EPYC).", "rev-vdW-DF2 test for spin in VASP, 4 runs (72 atoms): 1,920 to 2,612 s each on 16 vCPUs (AMD EPYC, Intel Xeon).", "rev-vdW-DF2 relaxation of a molecule, and its single points in four functionals, in VASP, 2 runs (2 to 4 atoms): 132 to 321 s each on 16 vCPUs (AMD EPYC)."]}